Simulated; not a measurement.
{"subject": "Diffusion of one S adatom on bare NiSi(010), in the setting Pnma, whose b is the shortest axis", "series": ["Adatoms on bare NiSi(010), in the setting Pnma, whose b is the shortest axis, in which the adatom changes", "S adatoms on bare faces of compounds and semiconductors, in which the substrate changes"], "substrate": "The cell has Ni₄₀Si₄₀ and one adatom, in 10.18 × 11.09 Å at 90°, and is 22.1 Å high. The slab was cut from the bulk crystal, with 5 atomic layers. The lowest 2 are held at the bulk's places. Its lattice constants are r²SCAN+rVV10's. This five-layer slab takes a (1×2) distortion of up to 0.5 Å, which is calculated and not a measured one, and an adsorbate can change it. So a structure in which the slab's atoms have moved far can count some of that gain as binding. The clean slab was relaxed in each semilocal method, also from one random shake, which found nothing lower by over 0.02 eV.", "method": {"r²SCAN+rVV10": "Plane-wave PAW in the DFT code, with a cutoff of 510 eV (the middle of a smooth one), 3 × 3 k-points centred on Γ, Gaussian smearing of 0.15 eV extrapolated to zero, and a dipole correction. Sites and saddles were run without spin, unless a test of each found a lower magnetic state. Each site and saddle is converged to 0.03 eV/Å on DFT's own forces, and each saddle's DFT curvature along its path is negative or nearly zero, unless a doubt says otherwise. Forces had an SCF tolerance of 1e-6 eV an atom, which is looser than the default. Each energy had the default, and the program's search for lower electronic states.", "rev-vdW-DF2": "Converged in the same way in the same cell, with a cutoff of 420 eV. Its points began at r²SCAN+rVV10's, and it had no search of its own for other sites or paths.", "RPBE": "Converged in the same way in the same cell, with a cutoff of 420 eV. Its points began at r²SCAN+rVV10's, and it had no search of its own for other sites or paths.", "search": "The learned potential PET-OMat-S v1.0.0 and then PET-MAD-S v1.6.0, corrected to this case's 93 r²SCAN+rVV10 points, proposed the structures. From 25 unlike places it found 10 sites and traced 32 paths between sites. Exchange with the surface's atoms isn't covered. Every energy here is DFT's, but which sites a saddle joins, and the stability of each point in other directions, rest on that corrected potential.", "left_out": "The energies have no zero-point or thermal part, and no spin–orbit coupling. The cell is neutral, and the surface has no defects but those named."}, "known_errors": ["Against 87 measured barriers on flat faces, mostly of metals, r²SCAN+rVV10's median error is 26% (0.08 eV), more often too high than too low, which misses our mark of 20%. Between cases that share an adatom or a substrate and differ by over 0.1 eV, it has the right order in 169 of 186 pairs, with a mean error of 47% of the mean difference. The measurements have errors too, and those of different laboratories sometimes differ severalfold. Only 9 of them aren't on metals (Ge(001), Si(001), TiO2(110), graphene), and there the median error is 31% (0.09 eV), or 26% in PBEsol.", "Against 26 measured adsorption energies of metal atoms, nearly all on metals, r²SCAN+rVV10's median error is 26% (0.53 eV; always guessing the measured median gives 15%), and it binds too strongly in 21. That misses our mark of 10%.", "A harder search from other starts, begun on another potential, was made for 19 random cases of this sort (4 slower ones, on the less symmetric faces above all, had not ended, and may do worse). It changed 1 of 18 barriers by over 0.03 eV (+0.12 eV), and 3 more had a value in only one of the searches. Rearranged structures are only met by chance, and it met one over 0.1 eV below the usual search's lowest in 4 of those cases. In one its lowest site was 0.1 eV (3%) lower.", "Thicker or wider slabs of this sort weren't tried with an adatom."], "meanings": "An adsorption energy is from the clean slab and the free atom, and is negative where the atom binds. A barrier for hopping is the highest saddle on the lowest route that was found from the adatom's lowest site to a copy of it, less that site's energy. A structure counts as rearranged, and not as a site, if an atom of the slab has left its place, or if the adatom lies over 2 Å below where it would touch the slab from above (by covalent radii).", "doubts": ["Some of these results are doubtful; see the notes after them."], "energies_eV": {"barrier for hopping, in the easiest direction": {"r²SCAN+rVV10": 0.783, "rev-vdW-DF2": 0.625, "RPBE": 0.514}, "barrier for hopping, in any other direction": {"r²SCAN+rVV10": 1.554, "rev-vdW-DF2": 1.317, "RPBE": 1.116}, "adsorption energy": {"r²SCAN+rVV10": -5.287, "rev-vdW-DF2": -5.117, "RPBE": -4.364}}, "agreement_between_methods": ["The barrier for hopping spans 0.269 eV among these 3 methods, or 42% of their mean size.", "The adsorption energy spans 0.923 eV among these 3 methods, or 19% of their mean size.", "They agree on the sign of each energy that more than one of them gives."], "rates_per_second": {"about": "At 25, 100, 250 and 400 °C, for crossing one copy of that saddle from the site that its barrier counts from, by transition-state theory with no tunnelling or recrossing. Every method takes r²SCAN+rVV10's prefactors, which treat the adatom alone, on a held slab, as a quantum harmonic oscillator. The prefactors haven't been checked against measurements, and an error of 0.1 eV in a barrier changes a rate 49-fold at 25 °C and 5.6-fold at 400 °C.", "hopping, in the easiest direction": {"prefactor": "6.7e12, 6.6e12, 6.5e12, 6.5e12 (from vibrations of 5.2, 7.7 and 9.2 THz at the site, and 6.1 and 9.5 THz across the saddle)", "r²SCAN+rVV10": "3.9e-1, 1.8e2, 1.9e5, 8.9e6", "rev-vdW-DF2": "1.8e2, 2.4e4, 6.2e6, 1.4e8", "RPBE": "1.4e4, 7.6e5, 7.3e7, 9.2e8", "fastest_over_slowest": "3.5e4, 4.3e3, 3.9e2, 1.0e2"}, "hopping, in any other direction": {"prefactor": "5.9e12, 5.8e12, 5.7e12, 5.7e12 (from vibrations of 5.2, 7.7 and 9.2 THz at the site, and 6.9 and 9.4 THz across the saddle)", "r²SCAN+rVV10": "3.2e-14, 6.0e-9, 6.1e-3, 1.3e1", "rev-vdW-DF2": "3.2e-10, 9.5e-6, 1.2e0, 7.9e2", "RPBE": "8.0e-7, 4.9e-3, 1.0e2, 2.5e4", "fastest_over_slowest": "2.5e7, 8.2e5, 1.7e4, 1.9e3"}}, "routes_in_r²SCAN+rVV10": {"barrier for hopping, in the easiest direction": "On the corrected potential the route has 2 moves, of 2.7 and 2.7 Å, and advances by (-5.1, 0.0) Å.", "barrier for hopping, in any other direction": "On the corrected potential the route has 12 moves, of 1.3, 1.7, 0.3, 1.3, 0.7, 2.5, 2.0, 0.7, 1.3, 0.3, 1.7 and 1.7 Å, and advances by (0.0, 11.1) Å."}, "sites_and_saddles_in_r²SCAN+rVV10": {"lowest site": {"nearest_neighbours_A": "1 Si at 2.21, 1 Si at 2.24, 1 Ni at 2.35", "height_over_the_clean_slab's_outermost_atom_A": 1.39, "most_displaced_atom_of_the_slab": "Si, by 0.47 Å", "adatom's_Bader_charge_e": -1.16, "adatom's_Hirshfeld_moment_muB": 0.0, "change_in_the_work_function_eV": 0.13, "atoms_around_the_adatom_A": "S 0.00 0.00 0.00; Si 1.67 -0.48 -1.37; Si -0.90 1.51 -1.39; Ni -0.13 -1.88 -1.41; Ni 0.02 0.17 -3.14; Si -1.66 -1.35 -3.01; Si -3.49 -0.46 -1.37; Ni 2.46 -2.58 -1.52; Si 0.90 2.32 -2.99; Ni -0.10 3.65 -1.55; Ni -2.51 0.83 -2.97; Ni -2.67 -2.59 -1.46; Ni 2.57 0.82 -2.98; Ni 2.48 2.96 -1.51"}, "saddle of the hop in the easiest direction": {"energy_over_the_lowest_site_eV": 0.783, "nearest_neighbours_A": "1 Si at 2.18, 1 Ni at 2.32", "height_over_the_clean_slab's_outermost_atom_A": 1.44, "most_displaced_atom_of_the_slab": "Si, by 0.45 Å", "adatom's_Bader_charge_e": -0.98, "adatom's_Hirshfeld_moment_muB": 0.0, "change_in_the_work_function_eV": 0.22, "adatom's_rough_share_of_the_motion_along_the_path": 0.83, "atoms_around_the_adatom_A": "S 0.00 0.00 0.00; Si -0.06 1.64 -1.43; Ni 0.78 -1.68 -1.39; Si -2.39 -0.38 -1.40; Si 2.67 -0.43 -1.43; Ni 0.97 0.32 -3.14; Si -0.70 -1.21 -3.09; Ni -1.70 -2.54 -1.56; Ni -1.59 0.98 -3.06; Ni -1.72 3.19 -1.54; Ni 0.81 3.78 -1.57; Si 0.04 -3.93 -1.42"}, "saddle of the hop in another direction": {"energy_over_the_lowest_site_eV": 1.554, "nearest_neighbours_A": "1 Ni at 2.18, 1 Ni at 2.19", "height_over_the_clean_slab's_outermost_atom_A": 1.63, "most_displaced_atom_of_the_slab": "Si, by 0.56 Å", "adatom's_Bader_charge_e": -0.59, "adatom's_Hirshfeld_moment_muB": 0.0, "change_in_the_work_function_eV": 0.27, "adatom's_rough_share_of_the_motion_along_the_path": 0.76, "atoms_around_the_adatom_A": "S 0.00 0.00 0.00; Ni 1.48 0.14 -1.60; Ni -1.13 -0.65 -1.76; Si 0.62 -2.03 -1.52; Si -1.91 1.52 -1.54; Si -0.08 0.59 -3.29; Si 0.69 3.40 -1.65; Si 3.25 1.60 -1.62; Ni -3.65 0.10 -1.73; Si 2.42 -1.21 -3.20"}}, "clean_surface": {"work_function_eV": {"r²SCAN+rVV10": 4.83, "rev-vdW-DF2": 4.97, "RPBE": 4.65}, "top_layer's_d_band_centre_from_the_Fermi_level_eV": {"r²SCAN+rVV10": {"Ni": -1.93}}}, "free_atom": {"moment_muB": {"r²SCAN+rVV10": 2.0, "rev-vdW-DF2": 2.0, "RPBE": 2.0}}, "notes_on_the_results": {"doubts": ["At the lowest site an atom far from the adatom has moved by 0.5 Å, so its energy probably depends on the cell's size.", "At the saddle of the hop in the easiest direction an atom far from the adatom has moved by 0.5 Å, so its energy probably depends on the cell's size.", "At the saddle of the hop in another direction an atom far from the adatom has moved by 0.5 Å, so its energy probably depends on the cell's size."]}, "run_times": ["r²SCAN+rVV10 relaxation of a clean slab (80 atoms): 416 s on 16 vCPUs (AMD EPYC).", "search for sites and paths on the learned potential PET-OMat-S v1.0.0 (81 atoms): 1,965 s on 8 vCPUs (AMD EPYC).", "r²SCAN+rVV10 single points that steer the search in the DFT code, 15 runs (81 atoms): 46 to 376 s each on 16 vCPUs (AMD EPYC, AMD EPYC 9755, Intel Xeon, Intel Xeon 6975P-C, Intel Xeon Platinum 8488C).", "search for sites and paths on the learned potential PET-MAD-S v1.6.0, corrected to the DFT points so far, 6 runs (81 atoms): 633 to 1,499 s each on 16 vCPUs (AMD EPYC, Intel Xeon).", "r²SCAN+rVV10 points that settle a minimum, and its search for lower states, in the DFT code, 3 runs (81 atoms): 374 to 886 s each on 16 vCPUs (AMD EPYC, Intel Xeon).", "r²SCAN+rVV10 points that settle a saddle, and its search for lower states, in the DFT code, 9 runs (81 atoms): 518 to 1,688 s each on 16 vCPUs (AMD EPYC, Intel Xeon).", "r²SCAN+rVV10 single point of a clean slab, with the search for lower states, in the DFT code (80 atoms): 361 s on 16 vCPUs (AMD EPYC).", "r²SCAN+rVV10 states of a free atom in the DFT code (1 atoms): 369 s on 8 vCPUs (AMD EPYC).", "r²SCAN+rVV10 single points for the adatom's vibrations in the DFT code, 3 runs (81 atoms): 353 to 603 s each on 16 vCPUs (AMD EPYC, Intel Xeon).", "rev-vdW-DF2 relaxation of a clean slab, 2 runs (80 atoms): 69 to 359 s each on 16 vCPUs (AMD EPYC).", "rev-vdW-DF2 single point of a clean slab, with the search for lower states, in the DFT code (80 atoms): 268 s on 16 vCPUs (AMD EPYC).", "rev-vdW-DF2 states of a free atom in the DFT code (1 atoms): 130 s on 8 vCPUs (AMD EPYC).", "rev-vdW-DF2 points that settle a saddle, and its search for lower states, in the DFT code, 2 runs (81 atoms): 596 to 615 s each on 16 vCPUs (Intel Xeon).", "rev-vdW-DF2 points that settle a minimum, and its search for lower states, in the DFT code, 2 runs (81 atoms): 227 to 670 s each on 16 vCPUs (AMD EPYC, Intel Xeon).", "RPBE relaxation of a clean slab, 2 runs (80 atoms): 72 to 284 s each on 16 vCPUs (AMD EPYC).", "RPBE single point of a clean slab, with the search for lower states, in the DFT code (80 atoms): 242 s on 16 vCPUs (AMD EPYC).", "RPBE states of a free atom in the DFT code (1 atoms): 31 s on 8 vCPUs (AMD EPYC).", "RPBE points that settle a saddle, and its search for lower states, in the DFT code, 2 runs (81 atoms): 361 to 786 s each on 16 vCPUs (AMD EPYC, Intel Xeon).", "RPBE points that settle a minimum, and its search for lower states, in the DFT code, 2 runs (81 atoms): 209 to 491 s each on 16 vCPUs (AMD EPYC, Intel Xeon)."]}